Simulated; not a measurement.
{"formula": "BaZnGa3", "space_group": "I-4m2", "property": "Bader charges", "method": {"name": "r²SCAN, with Bader's analysis of the density", "program": "our DFT code", "known_error": "In our tests on over 100 crystals, our DFT code's and VASP's mean charges of an element differed by 0.01 e in the median, and by about 0.3 e at most, in perchlorates, where our DFT code's match a calculation with all the electrons."}, "notes": ["Sites are numbered by element in the order of the structure's list, and are given only where an element's atoms differ by 0.05 e or more.", "A Bader charge is not an oxidation state: in a salt it's usually smaller, and in an alloy it also counts how the atoms share the space.", "Our own script averages the atoms' charges, and gives any maximum of the density on a bond between two like atoms of a non-metal or metalloid to those atoms.", "Electrons between the atoms, as in an electride, count as an atom's unless the density has a maximum there."], "structure": {"cell": {"a": 4.485, "c": 10.953}, "sites": [["Ba", "2a", 0, 0, 0], ["Zn", "2c", 0, 0.5, 0.25], ["Ga", "2d", 0, 0.5, 0.75], ["Ga", "4e", 0, 0, 0.3788]], "relaxed_in": "r²SCAN", "starting_structure": "a calculated one from the Alexandria database"}, "values": {"mean_charges_e": {"Ba": 1.2, "Zn": -0.14, "Ga": -0.35}, "charges_of_unlike_sites_e": {"Ga1": -0.21, "Ga2": -0.43}, "mean_basin_volumes_Å3": {"Ba": 26.0, "Zn": 19.0, "Ga": 21.7}}, "ground_state": {"method": "r²SCAN", "program": "our DFT code", "energy_above_hull_meV_per_atom": 5, "magnetic_order": "none"}, "run_times": {"this_property": ["Our DFT code, r²SCAN single point with Bader charges (5 atoms, 864 k-points): 22 s on 4 vCPUs (AMD EPYC)."]}}